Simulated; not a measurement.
{"formula": "Sr3Ag4Sn4", "space_group": "Immm", "property": "electric field gradients and quadrupole couplings", "method": {"name": "r²SCAN", "program": "dft", "known_error": "In our tests on 74 crystals, 83 quadrupole couplings of various elements lay typically 10% from the measured ones, and within 25% four times in five, though small ones can be far off."}, "notes": ["The gradients are for atoms at rest. Vzz is the tensor's principal value of largest size. A coupling is the size of eQVzz/h, for the isotope's tabulated quadrupole moment Q (Stone, IAEA, INDC(NDS)-0833, 2021). A site's number counts its element's sites in the structure's order.", "Spin–orbit coupling is left out, which can move the gradients at and beside Sn. In our tests it moved some heavy elements' by next to nothing, and Bi's in Bi₂Se₃ by over half."], "caution": "Some of these results are doubtful; see the notes after them.", "structure": {"cell": {"a": 4.624, "b": 4.773, "c": 27.667}, "sites": [["Sr", "2a", 0, 0, 0], ["Sr", "4j", 0.5, 0, 0.3485], ["Ag", "4i", 0, 0, 0.2514], ["Ag", "4j", 0.5, 0, 0.097], ["Sn", "4i", 0, 0, 0.4492], ["Sn", "4j", 0.5, 0, 0.1952]], "relaxed_in": "r²SCAN", "starting_structure": "a guess, made by putting other elements into a known structure and scaling its cell"}, "values": {"sites": {"Sr1": {"Vzz_1e21_V_per_m2": 1.47, "asymmetry": 0.74, "Vzz_axis": "along c", "isotope": "87Sr", "quadrupole_coupling_size_MHz": 10.9, "highest_NQR_line_MHz": 1.73}, "Sr2": {"Vzz_1e21_V_per_m2": -1.15, "asymmetry": 0.28, "Vzz_axis": "along a", "isotope": "87Sr", "quadrupole_coupling_size_MHz": 8.5, "highest_NQR_line_MHz": 1.41}, "Ag1": {"Vzz_1e21_V_per_m2": -0.28, "asymmetry": 0.57}, "Ag2": {"Vzz_1e21_V_per_m2": 13.3, "asymmetry": 0.13}, "Sn1": {"Vzz_1e21_V_per_m2": 6.78, "asymmetry": 0.94}, "Sn2": {"Vzz_1e21_V_per_m2": null}}}, "ground_state": {"method": "r²SCAN", "program": "dft", "energy_above_hull_meV_per_atom": 30, "magnetic_order": "none"}, "notes_on_the_results": {"notes": ["In 10²¹ V/m², Vzz comes out as +1.27 (asymmetry 0.09) at Sn2. That isn't given as a value, since it changes much with the k-points.", "At Ag1, Ag2 and Sn1, a coarser mesh of k-points may change the gradient by up to a quarter, or by 0.04 × 10²¹ V/m² where it is small.", "Where the asymmetry is near 1, Vzz's sign and axis say little."]}, "run_times": {"this_property": ["r²SCAN single point with electric field gradients (11 atoms, 675 k-points): 28 s on 16 vCPUs (Intel Xeon).", "r²SCAN single point with electric field gradients (11 atoms, 288 k-points): 41 s on 4 vCPUs (Intel Xeon).", "Together these used 10 vCPU-minutes."]}}